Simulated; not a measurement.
{"material": "amorphous Al₄₈La₂₃B₁₆Si₁₃ oxynitride with 31% N", "nominal_atomic_percent": {"Al": 20.38, "B": 6.79, "La": 9.77, "N": 17.84, "O": 39.7, "Si": 5.52}, "how_its_cells_were_made": "The learned potential PET-MAD-S 1.6 cooled 6 melts of about 100 atoms (starting temperature 3800 to 4200 K) at 100 to 110 K/ps, with its pressure corrected to DFT's, to 45% of their starting temperature, and then to 300 K in a few ps. VASP, in r²SCAN+rVV10 without spin, then relaxed each glass's atoms and volume at 0 K. Springs kept the hot anions from pairing. So fast a quench leaves more disorder than a real glass has, and the composition may really crystallise or unmix.", "cell": "Number 6 of 6. One cell's values scatter about the glass's.", "atoms_in_the_cell": {"Al": 20, "B": 7, "La": 9, "N": 18, "O": 39, "Si": 6}, "structure": {"method": "A learned potential's quench, last relaxed in r²SCAN+rVV10 by our DFT code.", "cubic_cell_side_angstrom": 10.628, "positions_angstrom": {"Al": [[0.56, 7.1, 1.03], [5.13, 2.35, 5.55], [7.53, 8.06, 10.35], [9.17, 5.75, 9.32], [6.8, 10.12, 4.68], [0.48, 1.34, 7.25], [7.6, 3.28, 9.46], [1.81, 3.45, 5.98], [0.98, 0.52, 4.18], [3.45, 2.44, 3.24], [3.82, 10.11, 4.34], [0.19, 1.59, 1.32], [1.87, 5.13, 3.37], [9.03, 0.5, 9.69], [2.77, 6.51, 7.38], [3.23, 6.49, 10.32], [0.19, 3.06, 9.26], [6.53, 5.75, 0.57], [1.77, 4.25, 0.86], [4.22, 5.31, 5.53]], "B": [[5.72, 1.09, 2.99], [8.27, 6.1, 6.76], [8.58, 0.14, 5.74], [2.29, 10.24, 6.49], [3.04, 7.3, 3.97], [10.18, 8.85, 9.88], [2.68, 0.27, 1.9]], "La": [[8.76, 9.72, 2.18], [9.67, 8.61, 6.99], [4.34, 3.97, 8.9], [5.61, 0.73, 10.59], [5.11, 8.22, 1.83], [5.52, 8.47, 7.61], [9.25, 2.71, 4.56], [7.77, 6.49, 3.62], [2.26, 9.56, 9.95]], "N": [[7.55, 1.44, 9.0], [2.59, 4.83, 10.01], [2.09, 0.42, 7.67], [1.6, 7.15, 4.07], [5.21, 2.37, 2.5], [7.3, 10.18, 6.53], [3.83, 8.4, 3.76], [9.35, 0.78, 6.79], [9.89, 7.27, 4.99], [2.7, 0.65, 3.31], [7.12, 2.3, 6.23], [8.8, 9.24, 9.65], [7.34, 7.39, 1.43], [5.37, 0.67, 4.36], [5.59, 4.22, 5.57], [8.52, 0.19, 4.36], [6.59, 3.73, 0.29], [0.85, 4.67, 4.9]], "O": [[1.07, 5.54, 1.85], [9.26, 3.95, 9.32], [3.37, 2.92, 4.94], [6.76, 4.18, 8.15], [4.27, 6.84, 6.46], [4.92, 6.34, 0.1], [7.81, 3.33, 2.9], [3.62, 1.85, 9.57], [0.91, 1.87, 5.5], [3.25, 7.44, 8.79], [0.04, 1.64, 3.04], [6.84, 8.56, 3.89], [6.07, 9.02, 10.09], [8.21, 4.88, 6.02], [3.51, 5.88, 3.97], [3.75, 10.29, 1.26], [1.63, 0.58, 1.07], [0.41, 8.78, 8.8], [0.6, 3.03, 0.37], [0.26, 9.62, 3.42], [10.49, 1.31, 9.06], [10.35, 6.46, 10.29], [10.02, 7.48, 2.42], [7.54, 6.36, 9.7], [4.44, 2.0, 7.17], [2.5, 3.66, 2.42], [1.2, 6.87, 6.79], [0.13, 8.92, 0.5], [1.2, 9.96, 5.7], [2.98, 4.76, 6.82], [9.28, 0.92, 0.75], [2.36, 7.58, 0.75], [0.96, 3.1, 7.65], [6.1, 5.17, 2.32], [6.44, 0.21, 2.17], [3.57, 9.93, 6.09], [4.45, 10.33, 8.65], [7.4, 7.1, 6.57], [9.31, 6.23, 7.64]], "Si": [[6.43, 3.57, 2.03], [0.66, 6.3, 5.36], [0.19, 8.04, 3.74], [7.67, 1.11, 7.32], [6.9, 3.95, 6.53], [3.62, 1.01, 8.15]]}}, "density": {"method": "The volume that VASP's r²SCAN+rVV10 gave after the learned potential's quench.", "known_error": "It was 4% from the measured density (root mean square) in 45 oxide glasses and dense films.", "g_per_cm3": 4.02}, "thermal_conductivity": {"method": "Calculated by the harmonic theory of Allen and Feldman, in r²SCAN+rVV10 without spin, by our plane-wave PAW DFT code. That relaxed the cell's atoms again at its volume, to 0.003 eV/Å, and found its force constants by perturbation theory, at 500 eV and Γ. They were interpolated to 4×4×4 wavevectors, with the long-ranged forces of the Born charges. A mode's diffusivity sums its couplings to the others by the heat flux, and we gave that sum's delta function a Gaussian's standard deviation of 1.5 meV, which is four spacings of the lower half of the modes. The modes have Bose–Einstein statistics, and the structure is frozen at every temperature. Anharmonicity, the long free paths of sound waves, any electrons' heat and a film's interfaces are left out.", "known_error": "It usually reads low, and it failed its check on films. For about 55 bulk oxide glasses at room temperature, it gave a median 0.8 of the measured value, and 0.65 to 1.1 for eight in ten. About a quarter of those were measured as diffusivities, which we multiplied by our own heat capacities. For 19 oxide and nitride films the median was 0.8 too, but that range was 0.5 to 1.6, and it predicted the changes between one laboratory's films no better than assuming none. In–Zn and In–Ga–Zn oxides read 0.45 to 0.75, and no oxide of Hf or Zr could be checked. Other temperatures are nearly unchecked, and the cold values can be much lower still, as Si₃N₄'s was at 100 K.", "at_300_k_w_per_m_k": 0.859, "along_x_y_and_z_at_300_k_w_per_m_k": [0.836, 0.828, 0.912], "by_temperature_w_per_m_k": {"100 K": 0.38, "150 K": 0.563, "200 K": 0.695, "250 K": 0.79, "300 K": 0.859, "400 K": 0.946, "500 K": 0.997, "600 K": 1.03}}, "dielectric_response": {"method": "Perturbation theory in r²SCAN+rVV10 by our DFT code, on a shifted 2×2×2 mesh, with the ions' part from the harmonic modes at Γ. One soft mode can dominate that part in a cell.", "known_error": "These weren't themselves checked against measurements. In 356 oxide cells both constants were a median 2% above those of a method in VASP, whose static constant erred by about 25% against measured oxides. That one was 1.6 to 1.8 times too high for five of nine films with much La or Zr, and only 0.4 to 0.6 of the four highest measured constants, those of Nb₂O₅, SrTa₂O₆, LaLuO₃ and a bismuth borate.", "electronic_dielectric_constant": 3.61, "static_dielectric_constant": 12.8, "mean_born_charges_e": {"Al": 2.75, "B": 1.99, "La": 4.01, "N": -2.39, "O": -2.05, "Si": 3.0}}, "run_times": ["r²SCAN+rVV10 relaxation, perturbation theory with a field and Allen–Feldman sums in our DFT code (99 atoms): 274 s on 16 vCPUs (AMD EPYC)."]}